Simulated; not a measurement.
{"fragment": "HN(CH3)2", "formula": "C2H7N", "face": "RhAl(110)", "about": "Part of a network of reactions for the thermal atomic layer deposition of RhAl on itself. The slab was cut from the crystal at rev-vdW-DF2's lattice (a = 2.990 Å), and is 6.4 Å thick, with its lowest 50% of atoms held and Al and Rh outermost. In rev-vdW-DF2 it had the lowest surface energy of 8 endings of 5 low-index faces that aren't polar, each in its smallest cell, at chemical potentials midway between those of the film's equilibria with its two neighbouring solids. In rev-vdW-DF2's tests of this slab with Cl, CO and an adatom, a finer k-mesh than the energies' moved an energy of adsorption by up to 0.04 eV (2.3%), a wider cell (where the site was the same) by 0.009 eV (0.5%), and more held layers by 0.06 eV (3.7%), where the percentages are of those energies' mean size.", "method": "Plane-wave PAW DFT. rev-vdW-DF2 made the structures and vibrations, from starts that learned potentials proposed, and r²SCAN+rVV10, optB88-vdW and RPBE are single points on those structures. optB88-vdW is close kin to rev-vdW-DF2, so their agreement shows little, and RPBE has no dispersion, so it binds large fragments too weakly. A star marks what is adsorbed. Each fragment is alone in its cell on a clean face, where a film that grows is crowded and rough. Energies are electronic, with no zero-point energy unless they say so. The slab is Al32Rh32, with its lowest 32 atoms held, in a cell of 1.01 nm² by 22.5 Å, with a dipole correction. Its k-mesh is 2×2 shifted for structures and 3×3 for energies, which are extrapolated from a Gaussian smearing of 0.2 eV. Each energy had a search for lower electronic states. rev-vdW-DF2's also tested for a magnet, and the other methods have spin only where it found one. Free molecules and solids were relaxed in rev-vdW-DF2 too, in cells and meshes of their own, and each method has one cutoff for them and the slab. Atoms count as bonded within 1.22 times the sum of their covalent radii plus 0.1 Å, and hollows of different stacking aren't told apart. Wavenumbers are with the slab held still, so by the reduced mass the stretch of a bond to one of its atoms is too low, by up to about half where that atom is much the lighter.", "search": "The learned potential PET-MAD relaxed 112 starts, which were made by docking it at random sites. It then tried 64 changes to the lowest. Another learned potential relaxed 144 more starts. DFT relaxed 5 of the proposed structures.", "known_errors": ["Against 9 binding energies of H, O and small molecules on Ru, Rh and Ir, derived from measurements, the mean absolute error was 0.33 eV (29% of the mean size) in rev-vdW-DF2, 0.49 (43%) in r²SCAN+rVV10, 0.33 (29%) in optB88-vdW and 0.29 (25%) in RPBE. In rev-vdW-DF2, all of them were too strong. RPBE's error is mostly that of NH₃ and two alkanes, which it binds too weakly or not at all. In rev-vdW-DF2, 7 differences between them of over 0.2 eV (0.61 on average) were 25% off, and 100% had the right sign. So rev-vdW-DF2 missed our pass mark (0.2 eV and 25%, with differences under 50% off and 85% right in sign). Trends between faces are barely tested. No measured case had a halogen, a precursor or a large ligand, or was on Mo or a compound.", "A random 75 early fragments were searched again, about three times as hard and from another seed. In rev-vdW-DF2 that found a state over 0.1 eV lower (3% of a mean formation energy) in 6 of them, by at most 0.8 eV. The larger ones among them had had about 50 to 65 starts on PET-MAD, where later ones have 112."], "adsorption_energy_eV": {"reaction": "HN(CH3)2(g) → HN(CH3)2*", "rev-vdW-DF2": -1.11, "r²SCAN+rVV10": -1.21, "optB88-vdW": -1.18, "RPBE": -0.36, "range": "0.85 eV, 88% of their mean size (0.10 eV without RPBE)", "signs": "agree"}, "formation_energy_eV": {"reaction": "2 CH4(g) + NH3(g) → HN(CH3)2* + 2 H2(g)", "rev-vdW-DF2": 0.78, "r²SCAN+rVV10": 0.9, "optB88-vdW": 0.7, "RPBE": 1.83, "range": "1.13 eV, 107% of their mean size (0.20 eV without RPBE)", "signs": "agree"}, "desorption": {"about": "Whole, by detailed balance with an ideal gas, assuming that every collision sticks with no barrier, on 15 sites a nm². It may react sooner. The adsorbate's atoms vibrate harmonically on a rigid slab, with imaginary modes and those under 50 cm⁻¹ raised to that, which understates the entropy of what is loosely bound.", "°C": [200, 300, 400], "rev-vdW-DF2_zero_point_change_on_adsorbing_eV": 0.07, "free_energy_of_adsorption_at_10_Pa_eV": {"rev-vdW-DF2": [0.18, 0.43, 0.67], "r²SCAN+rVV10": [0.08, 0.33, 0.58], "optB88-vdW": [0.11, 0.36, 0.61]}, "log10_rate_constant_per_s": {"rev-vdW-DF2": [5.9, 7.8, 9.1], "r²SCAN+rVV10": [4.9, 6.9, 8.3], "optB88-vdW": [5.3, 7.2, 8.6], "range": [1.0, 0.9, 0.8]}, "unbound_at_this_structure_or_too_weakly_bound_for_a_rate_in": ["RPBE"]}, "in_rev-vdW-DF2": {"bonded": "N to 1 Al", "bonds_to_the_slab_Å": {"N5–Al(s)": [2.12]}, "own_bonds_Å": {"C1–N5": 1.48, "N5–C7": 1.48}, "bader_charge_e": -0.08, "bader_charges_e": {"C1": 0.29, "N5": -1.14, "C7": 0.29}, "work_function_eV": {"clean": 5.05, "with_it": 3.99}, "largest_move_of_a_slab_atom_Å": 0.29, "wavenumbers_cm-1": "53 64 75 178 210 242 252 362 415 866 974 995 1039 1096 1188 1225 1379 1392 1408 1421 1438 1439 1448 2914 2917 2986 2989 3014 3014 3267", "poses_and_their_eV_above_it_on_the_structures_mesh": [["N to 1 Al", 0.0], ["N to 1 Rh", 0.1]], "structure_Å": "C1 0.00 0.00 3.07; H2 0.25 0.07 4.14; H3 0.17 0.97 2.58; H4 -1.06 -0.26 2.95; N5 0.82 -1.04 2.40; H6 1.81 -0.76 2.45; C7 0.68 -2.35 3.08; H8 1.33 -3.08 2.58; H9 0.95 -2.27 4.14; H10 -0.36 -2.68 2.99; Al(s) 0.62 -1.09 0.29"}, "run_times": ["a search for a fragment's poses with the learned potential PET-MAD (74 atoms): 271 s on 16 vCPUs (AMD EPYC).", "relaxations with a learned potential, and not DFT (74 atoms): 18 s on one shared H100.", "rev-vdW-DF2 relaxation of a slab, 6 runs (64 to 74 atoms): 21 to 140 s each on 16 vCPUs (AMD EPYC, Intel Xeon).", "rev-vdW-DF2 single point on a slab, with a search for lower electronic states, 4 runs (64 to 74 atoms): 12 to 139 s each on 16 vCPUs (AMD EPYC).", "r²SCAN+rVV10 single point on a slab, with a search for lower electronic states, 2 runs (64 to 74 atoms): 55 to 89 s each on 16 vCPUs (AMD EPYC).", "optB88-vdW single point on a slab, with a search for lower electronic states, 2 runs (64 to 74 atoms): 19 to 60 s each on 16 vCPUs (AMD EPYC, Intel Xeon).", "RPBE single point on a slab, with a search for lower electronic states, 2 runs (64 to 74 atoms): 16 to 105 s each on 16 vCPUs (AMD EPYC, Intel Xeon).", "rev-vdW-DF2 force constants of an adsorbate by finite differences in the DFT code, 2 runs (74 atoms): 258 to 293 s each on 16 vCPUs (AMD EPYC)."]}